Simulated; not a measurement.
{"formula": "BiInF4", "space_group": "I4_1/amd", "property": "Bader charges", "method": {"name": "r²SCAN, with Bader's analysis of the density", "program": "our DFT code", "known_error": "In our tests on over 100 crystals, our DFT code's and VASP's mean charges of an element differed by 0.01 e in the median, and by about 0.3 e at most, in perchlorates, where our DFT code's match a calculation with all the electrons."}, "notes": ["A Bader charge is not an oxidation state: in a salt it's usually smaller, and in an alloy it also counts how the atoms share the space.", "Our own script averages the atoms' charges, and gives any maximum of the density on a bond between two like atoms of a non-metal or metalloid to those atoms.", "The values leave out spin–orbit coupling.", "The remaining notes are on the crystal's structure and ground state.", "Without spin–orbit coupling, the gap in r²SCAN of a compound of Pb, Bi or Po can be far wider than the real one, as it is in PbTe and Bi₂Te₃.", "With spin–orbit coupling a gap in r²SCAN is usually too narrow, so it needn't be nearer the real one than the gap without."], "values": {"mean_charges_e": {"Bi": 2.26, "In": 0.97, "F": -0.81}, "mean_basin_volumes_Å3": {"Bi": 17.3, "In": 26.3, "F": 14.8}}, "structure": {"origin_choice": 2, "cell": {"a": 6.113, "c": 11.051}, "sites": [["Bi", "4a", 0, 0.75, 0.125], ["In", "4b", 0, 0.25, 0.375], ["F", "16f", 0.2036, 0, 0]], "relaxed_in": "r²SCAN", "starting_structure": "a calculated one from the Alexandria database"}, "ground_state": {"method": "r²SCAN", "program": "our DFT code", "energy_above_hull_meV_per_atom": 205, "magnetic_order": "none"}, "run_times": {"this_property": ["Our DFT code, r²SCAN single point with Bader charges (12 atoms, 200 k-points): 10 s on 4 vCPUs (AMD EPYC)."]}}